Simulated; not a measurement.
{"formula": "Sr2Fe3O3Se2", "space_group": "Pbam", "property": "effective masses", "method": {"name": "r²SCAN without spin–orbit coupling or phonons, as the bare bands' conductivity masses, averaged over each edge's carriers at 300 K", "program": "The DFT code and BoltzTraP2 26.3.1", "known_error": "We have no test on magnets or on bands as narrow as its electrons' and holes', whose masses depend strongly on the functional, and whose real carriers often hop as small polarons."}, "notes": ["A carrier's mass is the harmonic mean over directions.", "The distance to the next band is the least at one k-point, among the states within 0.1 eV of the edge.", "The masses are averaged over magnetic domains.", "The moments are held in their order, which a real crystal may have lost at 300 K. Another order, even of nearly the same energy, can halve or double a heavy mass.", "The remaining notes are on the crystal's structure and ground state.", "r²SCAN can choose the wrong magnetic order, or give one to a crystal that really has none.", "r²SCAN puts the magnetic metals Cr, Fe and Co too low in energy beside many of their compounds, so this crystal's energy above the hull may be too high."], "caution": "Some of these results are doubtful; see the notes after them.", "structure": {"cell": {"a": 7.81, "b": 10.266, "c": 3.947}, "sites": [["Sr", "4g", 0.0914, 0.3493, 0], ["Fe", "2a", 0, 0, 0], ["Fe", "4h", 0.2435, 0.5868, 0.5], ["O", "2d", 0, 0.5, 0.5], ["O", "4g", 0.2329, 0.0824, 0], ["Se", "4h", 0.0988, 0.8348, 0.5]], "relaxed_in": "r²SCAN", "starting_structure": "a calculated one from the Open Quantum Materials Database"}, "values": {"electron_mass_mₑ": 15, "electron_masses_by_direction_mₑ": {"along a": 12, "along b": 15, "along c": 22}, "electron_density_of_states_mass_mₑ": 7.5, "effective_density_of_conduction_states_at_300_K_per_cm3": 5.2e+20, "distance_to_the_next_conduction_band_of_its_spin_eV": 0.02, "hole_mass_mₑ": 26, "hole_masses_by_direction_mₑ": {"along a": 19, "along c": 29, "along b": 36}, "hole_density_of_states_mass_mₑ": 14, "effective_density_of_valence_states_at_300_K_per_cm3": 1.4e+21, "distance_to_the_next_valence_band_of_its_spin_eV": 0.01}, "ground_state": {"method": "r²SCAN", "program": "dft", "energy_above_hull_meV_per_atom": 101, "magnetic_order": "antiferromagnetic"}, "notes_on_the_results": {"notes": ["The gap of these bands, 0.91 eV, is well under HSE06's, 3.22, but HSE06 can overstate the gaps of such compounds, so either may be the nearer.", "The magnetic cell is twice as large as the crystal's primitive cell. That folds the bands, so the next band can be the same one, brought from another wavevector.", "The remaining notes are on the crystal's structure and ground state.", "In its magnetic order, a distortion shifts atoms by up to 0.04 Å, which is averaged out in the structure that is given.", "Without a U, the gap in r²SCAN of a compound with moments on an open d shell can be several times too narrow."]}, "run_times": {"this_property": ["r²SCAN single point with band energies, 7 runs (40 atoms, 60 k-points, spin-polarised): from 52 s (bands at 1 k-point) to 5.5 min (bands at 160 k-points) on 16 vCPUs (AMD EPYC), summing to 27 min.", "BoltzTraP2, band interpolation and Boltzmann transport (40 atoms, 26 bands, 110 irreducible k-points): 6 s on 4 vCPUs (AMD EPYC).", "Together these used 7.2 vCPU-hours."]}}